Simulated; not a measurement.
{"formula": "Pd4Au3In", "space_group": "I4/mmm", "property": "optical response and colour of a metal", "method": {"name": "r²SCAN", "program": "dft", "known_error": "In our tests on 21 metals, its reflectance near 633 nm missed the measured one by 4 percentage points in the median, but by 19 to 28 in copper, TiN and AuAl₂, and in an earlier test by 38 in VN."}, "notes": ["The spectrum is that of independent particles, without local fields or spin–orbit coupling. The free electrons' damping isn't calculated, but taken as 0.1 eV. The transitions between bands are smeared by 0.1 eV, and their lifetimes, which would smooth peaks and dips, are left out.", "A reflectance is a flat surface's at normal incidence, and the colour is that of its mirror reflection in daylight. They and ε are means over polarisations. The film is free-standing and has that mean ε, and the sunlight is AM1.5G. The sphere is far smaller than the wavelength, and a value for a range is a mean over photon energy.", "r²SCAN puts the filled d bands of Au too high, so any transitions from them begin too low, in a true metal by some tenths of an eV.", "The lowest plasmon is taken as the first energy at which ε₁ rises through zero with an ε₂ under 2, or under 5 if that zero is sharp."], "structure": {"cell": {"a": 4.227, "c": 14.701}, "sites": [["Pd", "8g", 0, 0.5, 0.1237], ["Au", "2a", 0, 0, 0], ["Au", "4e", 0, 0, 0.2491], ["In", "2b", 0, 0, 0.5]], "relaxed_in": "r²SCAN", "starting_structure": "a calculated one from the Alexandria database"}, "values": {"unscreened_plasma_energy_of_free_electrons_eV": 4.51, "least_unscreened_plasma_energy_over_polarisations_eV": 4.39, "polarisation_of_plasmon_and_onset": "none, as they are those of the mean ε", "lowest_plasmon_eV": null, "interband_onset_eV": null, "reflectance_percent": {"450 nm": 54, "550 nm": 60, "633 nm": 63, "650 nm": 64}, "permittivity_at_633_nm": {"ε1": -8.5, "ε2": 18}, "interband_ε2": {"0.5 eV": 169, "0.75 eV": 47, "1 eV": 32, "1.25 eV": 31, "1.5 eV": 22, "2 eV": 17, "3 eV": 9.5, "5 eV": 5.1}, "plasmonic_quality_−ε1/ε2_at_633_nm": 0.47, "colour_CIELAB": {"L*": 82, "a*": 1, "b*": 5, "C*": 5}, "sunlight_absorbed_by_an_opaque_piece_percent": 34, "daylight_through_a_10_nm_film_percent": 28, "width_of_hyperbolic_range_eV": 0.0, "absorption_of_a_small_sphere_in_water_um2_per_um3": {"400 to 700 nm": 21, "700 to 1350 nm": 4.7}, "mean_interband_ε2_from_800_to_2500_nm": 48}, "ground_state": {"method": "r²SCAN", "program": "dft", "energy_above_hull_meV_per_atom": 0, "magnetic_order": "none"}, "notes_on_the_results": {"notes": ["The free electrons' plasma energy is 4.51 eV (4.4 across c and 4.7 along c). The mean ε₁ first rises through zero at 5.09 eV, but with an ε₂ of 5.0 that is too damped to count as a plasmon. The mean ε has no plasmon up to 24 eV.", "Up to 8 eV, the mean ε₂ of the transitions between bands has a local peak of 183 at 0.4 eV. It is already over 1 at 0.3 eV, the lowest energy that is looked at, so no onset is given.", "At 633 nm, depending on the polarisation, it reflects 62% across c and 66% along c, a contrast of 4 points.", "The absorption of a small sphere of it in water has no strong, clear peak between 0.5 and 5 eV, but rises to 73 μm² per μm³ by 5 eV. The sphere's plasmon needs ε₁ near −3.5 and a small ε₂.", "From 7.28 eV to 7.59 eV, ε₁ is negative for one polarisation and positive for another. But to count as hyperbolic it has to be larger in size than ε₂ in both, and no such range is 0.05 eV wide. Within that stretch it comes nearest at 7.40 eV, where ε is −0.21 + 4.7i across c and 0.18 + 4.4i along c."]}, "run_times": {"this_property": ["r²SCAN single point with independent-particle optics (8 atoms, 512 k-points, 132 bands, k·p interpolation between the k-points): 1.9 min on 4 vCPUs (AMD EPYC)."]}}